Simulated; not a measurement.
{"formula": "Ca2Au4AlSi3", "space_group": "P-4m2", "property": "Bader charges", "method": {"name": "r²SCAN, with Bader's analysis of the density", "program": "our DFT code", "known_error": "In our tests on over 100 crystals, our DFT code's and VASP's mean charges of an element differed by 0.01 e in the median, and by about 0.3 e at most, in perchlorates, where our DFT code's match a calculation with all the electrons."}, "notes": ["Sites are numbered by element in the order of the structure's list, and are given only where an element's atoms differ by 0.05 e or more.", "A Bader charge is not an oxidation state: in a salt it's usually smaller, and in an alloy it also counts how the atoms share the space.", "Our own script averages the atoms' charges, and gives any maximum of the density on a bond between two like atoms of a non-metal or metalloid to those atoms.", "Electrons between the atoms, as in an electride, count as an atom's unless the density has a maximum there.", "The values leave out spin–orbit coupling."], "structure": {"cell": {"a": 4.234, "c": 10.625}, "sites": [["Ca", "2g", 0, 0.5, 0.242], ["Au", "1a", 0, 0, 0], ["Au", "1b", 0.5, 0.5, 0], ["Au", "2g", 0, 0.5, 0.6359], ["Al", "1c", 0.5, 0.5, 0.5], ["Si", "1d", 0, 0, 0.5], ["Si", "2g", 0, 0.5, 0.8652]], "relaxed_in": "r²SCAN", "starting_structure": "a calculated one from the Alexandria database"}, "values": {"mean_charges_e": {"Ca": 1.44, "Au": -1.45, "Al": 1.81, "Si": 0.36}, "charges_of_unlike_sites_e": {"Au1": -0.89, "Au2": -0.88, "Au3": -2.01, "Si1": 0.29, "Si2": 0.4}, "mean_basin_volumes_Å3": {"Ca": 13.7, "Au": 26.6, "Al": 8.1, "Si": 16.2}}, "ground_state": {"method": "r²SCAN", "program": "our DFT code", "energy_above_hull_meV_per_atom": 11, "magnetic_order": "none"}, "run_times": {"this_property": ["Our DFT code, r²SCAN single point with Bader charges (10 atoms, 486 k-points): 32 s on 4 vCPUs (AMD EPYC)."]}}